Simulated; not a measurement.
{"formula": "CaLaAgF6", "space_group": "P3", "property": "Seebeck coefficient against doping and temperature", "of": {"carriers": "electrons"}, "method": {"name": "Boltzmann equation at a constant relaxation time, on HSE06's bands with spin–orbit coupling, as our own script fitted them to its levels and r²SCAN's", "program": "The DFT code and BoltzTraP2 26.3.1", "known_error": "In our only tests with gaps over 1 eV in r²SCAN, on three oxides and TiCoSb, whose gaps reach 2.2 eV, it fell short of all 14 measured coefficients, typically by a third."}, "notes": ["BoltzTraP2 interpolated the bands from 105 k-points that symmetry leaves distinct, and misses further points near the edges by about 2 meV.", "Each mass is that of one parabolic band with as many electrons and the same conductivity or Seebeck coefficient.", "The values without an axis are for grains of all orientations side by side.", "While one sign of carrier conducts, the coefficient depends on how the relaxation time changes with energy, and not on its length. The second set of values has scattering in proportion to the density of states, which in doped crystals missed measurements by more, nearly always falling short, and sometimes had the wrong sign.", "The highest power factor is sought among the dopings of 10¹⁷ to 10²¹ per cm³ that give the coefficient the carriers' own sign, and leave the Fermi level within 0.5 eV of the gap.", "Doping only moves the Fermi level in the static crystal's bands, which is crude at 10²¹ per cm³. Phonon drag and polarons are left out, and whether the crystal can be so doped or so heated isn't calculated.", "The remaining notes are on the crystal's structure and ground state.", "r²SCAN puts Cu's and Ag's filled d levels too high, so such a compound's gap is typically 1 to 2 eV too narrow, and can close."], "values": {"net_doping_per_cm3": [1e+18, 1e+19, 1e+20, 1e+21], "seebeck_coefficient_microvolt_per_K": {"300 K": [-452, -256, -89, -21], "600 K": [-536, -339, -155, -43], "900 K": [-588, -391, -201, -63]}, "seebeck_coefficient_with_scattering_by_density_of_states_microvolt_per_K": {"300 K": [-405, -216, -56, -2], "600 K": [-488, -291, -111, -6], "900 K": [-535, -338, -150, -14]}, "seebeck_coefficient_by_axis_microvolt_per_K": {"a": {"300 K": [-453, -257, -89, -20], "600 K": [-535, -338, -154, -40], "900 K": [-586, -389, -199, -58]}, "c": {"300 K": [-450, -255, -89, -24], "600 K": [-536, -340, -157, -47], "900 K": [-592, -394, -206, -72]}}, "conductivity_over_relaxation_time_1e18_per_ohm_m_s": {"300 K": [0.04, 0.4, 3.9, 28], "600 K": [0.038, 0.38, 3.7, 27], "900 K": [0.036, 0.36, 3.5, 26]}, "conductivity_over_relaxation_time_by_axis_1e18_per_ohm_m_s": {"a": {"300 K": [0.04, 0.41, 4.0, 27], "600 K": [0.039, 0.39, 3.8, 26], "900 K": [0.037, 0.37, 3.6, 25]}, "c": {"300 K": [0.038, 0.38, 3.7, 29], "600 K": [0.037, 0.37, 3.5, 29], "900 K": [0.035, 0.35, 3.4, 28]}}, "fermi_level_above_the_conduction_band_bottom_eV": {"300 K": [-0.07, 0.0, 0.11, 0.45], "600 K": [-0.19, -0.07, 0.08, 0.44], "900 K": [-0.34, -0.16, 0.05, 0.42]}, "conductivity_mass_in_electron_masses": {"300 K": [0.71, 0.71, 0.73, 1.0], "600 K": [0.73, 0.73, 0.76, 1.0], "900 K": [0.78, 0.78, 0.8, 1.1]}, "seebeck_mass_in_electron_masses": {"300 K": [0.72, 0.72, 0.67, 0.71], "600 K": [0.69, 0.69, 0.69, 0.71], "900 K": [0.69, 0.69, 0.7, 0.72]}, "highest_power_factor_over_relaxation_time_1e10_W_per_m_K2_s": {"300 K": 3.4, "600 K": 9.0, "900 K": 15}, "doping_at_that_power_factor_per_cm3": {"300 K": 4e+19, "600 K": 1e+20, "900 K": 2e+20}, "seebeck_coefficient_at_that_power_factor_microvolt_per_K": {"300 K": -149, "600 K": -140, "900 K": -146}, "gap_of_these_bands_eV": 5.34}, "structure": {"cell": {"a": 6.218, "c": 3.694}, "sites": [["Ag", "1a", 0, 0, 0], ["Ca", "1b", "1/3", "2/3", 0.398], ["La", "1c", "2/3", "1/3", 0.8902], ["F", "3d", 0.0885, 0.6808, 0.8964], ["F", "3d", 0.3902, 0.0828, 0.3924]], "relaxed_in": "r²SCAN", "starting_structure": "a calculated one, made by putting other elements into a structure from the Materials Project or the Crystallography Open Database and relaxing it with the learned potential PET-OMat"}, "ground_state": {"method": "r²SCAN", "program": "dft", "energy_above_hull_meV_per_atom": 15, "magnetic_order": "none"}, "notes_on_the_results": {"notes": ["The bands are r²SCAN's, corrected by a fit to HSE06's own levels at 56 k-points. Near the edges the fit misses a point that is left out of it by about 7 meV, on average.", "The bands have a gap of 5.34 eV, against a gap of 3.84 eV in r²SCAN with spin–orbit coupling. HSE06 places f bands only roughly, so these results would be unreliable if the narrow f bands of La lay near a band edge, which this calculation doesn't tell.", "Within 0.3 eV of their bottom, the conduction bands have minima at Γ (one valley)."]}, "run_times": {"this_property": ["r²SCAN+SOC single point with band energies, 3 runs (9 atoms, 72 k-points): from 15 s (bands at 16 k-points) to 24 s (bands at 68 k-points) on 16 vCPUs (Intel Xeon), summing to 59 s.", "r²SCAN+SOC single point with band energies, 2 runs (9 atoms, 72 k-points): 23 s (bands at 3 k-points) and 29 s (bands at 11 k-points) on 4 vCPUs (Intel Xeon).", "Gaussian-process model of a hybrid's correction to the bands, 3 runs: 1 to 2 s each on 4 vCPUs (AMD EPYC), summing to 4 s.", "HSE06+SOC single point with band energies, 2 runs (9 atoms, 36 k-points, light settings): 3.6 min (bands at 20 k-points) and 4.0 min (bands at 25 k-points) on 16 vCPUs (Intel Xeon).", "BoltzTraP2, band interpolation and Boltzmann transport (9 atoms, 12 bands, 105 irreducible k-points): 8 s on 4 vCPUs (AMD EPYC).", "BoltzTraP2, band interpolation and search for valleys (9 atoms, 12 bands, 105 irreducible k-points): 3 s on 4 vCPUs (AMD EPYC).", "Together these used 2.4 vCPU-hours."]}}